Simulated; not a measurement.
{"formula": "Tm5Ir2", "space_group": "C2/c", "property": "electric field gradients and quadrupole couplings", "method": {"name": "r²SCAN", "program": "our DFT code", "known_error": "These runs use's own PAW data, which differ from the ground state's."}, "notes": ["The gradients are for atoms at rest. Vzz is the tensor's principal value of largest size. A coupling is the size of eQVzz/h, for the isotope's tabulated quadrupole moment Q (Stone, IAEA, INDC(NDS)-0833, 2021). A site's number counts its element's sites in the structure's order.", "Spin–orbit coupling is left out, which can move the gradients at and beside Ir. In our tests it moved some heavy elements' by next to nothing, and Bi's in Bi₂Se₃ by over half.", "In our tests on five metals of lanthanides with 4f in the core, each relaxed in both codes, our DFT code's and VASP's gradients at atoms other than the lanthanide and Pt differed by up to a quarter, and small ones and their asymmetries by more.", "Any hyperfine field from the 4f moments of Tm is left out.", "The remaining notes are on the crystal's structure and ground state.", "Tm is calculated as trivalent, with its 4f electrons held in the core, so their moment and levels are left out. Its PAW file is pslibrary's, regenerated with an added f projector that was set by agreement with VASP.", "The ground state's values with spin–orbit coupling are our DFT code's without it, plus the changes that VASP finds in r²SCAN, since our DFT code can't add it with our PAW files that hold 4f electrons in the core."], "values": {"sites": {"Tm1": {"Vzz_1e21_V_per_m2": null}, "Tm2": {"Vzz_1e21_V_per_m2": null}, "Tm3": {"Vzz_1e21_V_per_m2": null}, "Ir": {"Vzz_1e21_V_per_m2": 20.4, "asymmetry": 0.46, "Vzz_axis": "towards a neighbouring Tm", "isotope": "191Ir", "quadrupole_coupling_size_MHz": 402, "highest_NQR_line_MHz": 208}}}, "structure": {"cell": {"a": 15.308, "b": 6.412, "c": 7.083, "beta": 96.87}, "sites": [["Tm", "4e", 0, 0.0698, 0.25], ["Tm", "8f", 0.0913, 0.3793, 0.918], ["Tm", "8f", 0.2205, 0.0648, 0.3191], ["Ir", "8f", 0.109, 0.2191, 0.572]], "relaxed_in": "r²SCAN", "starting_structure": "a calculated one from the Materials Project"}, "ground_state": {"method": "r²SCAN", "program": "our DFT code", "energy_above_hull_meV_per_atom": null, "magnetic_order_without_4f_moments": "none"}, "notes_on_the_results": {"notes": ["In 10²¹ V/m², Vzz comes out as −8.09 (asymmetry 0.47) at Tm1, −16.9 (asymmetry 0.54) at Tm2 and −19.1 (asymmetry 0.58) at Tm3. That isn't given as a value, since the 4f electrons are frozen as a round shell, which leaves out their own gradient.", "By Löwdin's projections in our DFT code, Ir's d orbitals hold 8.13 electrons, and dxy + dx²−y² − (dxz + dyz)/2 − dz² is +0.01, with z along the axis of Vzz. These counts move charge from anions to cations, so they compare only between sites with like neighbours, and to about 0.03 electron. A positive imbalance makes Vzz more positive, but uneven p orbitals, which aren't counted, often outweigh it.", "The gradient at Ir is less sure than the known error says.", "The remaining notes are on the crystal's structure and ground state.", "We don't give the energy above the hull, which is in doubt."]}, "run_times": {"this_property": ["Our DFT code, r²SCAN single point with electric field gradients (14 atoms, 576 k-points): 70 s on 16 vCPUs (Intel Xeon).", "Our DFT code, r²SCAN single point with electric field gradients on a coarser k-mesh as a check (14 atoms, 288 k-points): 1.9 min on 4 vCPUs (Intel Xeon).", "Our DFT code, r²SCAN single point (14 atoms, 288 k-points): 32 s on 16 vCPUs (AMD EPYC).", "Together these used 35 vCPU-minutes."]}}